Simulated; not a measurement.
{"formula": "YCd4O(BO3)3", "space_group": "Cm", "property": "Bader charges", "method": {"name": "r²SCAN, with Bader's analysis of the density", "program": "our DFT code", "known_error": "In our tests on over 100 crystals, our DFT code's and VASP's mean charges of an element differed by 0.01 e in the median, and by about 0.3 e at most, in perchlorates, where our DFT code's match a calculation with all the electrons."}, "notes": ["Sites are numbered by element in the order of the structure's list, and are given only where an element's atoms differ by 0.05 e or more.", "A Bader charge is not an oxidation state: in a salt it's usually smaller, and in an alloy it also counts how the atoms share the space.", "Our own script averages the atoms' charges, and gives any maximum of the density on a bond between two like atoms of a non-metal or metalloid to those atoms.", "The remaining notes are on the crystal's structure and ground state.", "The gap in r²SCAN is typically 20 to 30% too narrow, by our tests."], "structure": {"cell": {"a": 7.924, "b": 15.726, "c": 3.491, "beta": 99.99}, "sites": [["Y", "2a", 0.0006, 0, -0.0041], ["Cd", "4b", 0.1401, 0.3882, 0.3351], ["Cd", "4b", 0.2615, 0.184, 0.6337], ["B", "2a", 0.3693, 0, 0.7062], ["B", "4b", 0.4513, 0.3039, 0.0868], ["O", "2a", 0.195, 0, 0.5832], ["O", "2a", 0.8236, 0, 0.4231], ["O", "4b", 0.0879, 0.1417, 0.0681], ["O", "4b", 0.2901, 0.324, 0.8919], ["O", "4b", 0.4556, 0.0763, 0.7671], ["O", "4b", 0.476, 0.2323, 0.3129]], "relaxed_in": "r²SCAN", "starting_structure": "a measured one from the Crystallography Open Database"}, "values": {"mean_charges_e": {"Y": 2.28, "Cd": 1.37, "B": 2.4, "O": -1.5}, "charges_of_unlike_sites_e": {"O1": -1.58, "O2": -1.36, "O3": -1.51, "O4": -1.51, "O5": -1.48, "O6": -1.51}, "mean_basin_volumes_Å3": {"Y": 12.7, "Cd": 14.3, "B": 1.6, "O": 14.0}}, "ground_state": {"method": "r²SCAN", "program": "our DFT code", "energy_above_hull_meV_per_atom": 5, "magnetic_order": "none"}, "run_times": {"this_property": ["Our DFT code, r²SCAN single point with Bader charges (18 atoms, 192 k-points): 21 s on 16 vCPUs (AMD EPYC)."]}}